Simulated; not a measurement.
{"material": "amorphous Ho₀.₈Ta₀.₂O₁.₇ on GaN", "family": "amorphous insulators on GaN and silicon carbide", "design": {"channel": "GaN", "host": "Ho", "guest": "Ta", "share": 0.2, "nitrogen": 0}, "what": "one cell of amorphous Ho₀.₈Ta₀.₂O₁.₇", "formula": "Ho29Ta7O61", "method": "Quenched from the melt with the learned potential PET-MAD, which also gave the vibrations, and relaxed with its cell in r²SCAN (our DFT code). The gap with vibrations is from one snapshot, so its difference from the gap at rest is noisy. A gap is at Γ. It passes over one filled level for every 20 anions, and up to as many empty ones that are spread over fewer than ten atoms. The optical permittivity is from r²SCAN in VASP.", "check_against_measurements": {"summary": "Barriers for holes were compared with 18 photoemission values from three groups, mostly of simple oxides on GaN. A change of insulator within one group's values was 0.63 eV off, against 1.03 eV for predicting no change, but among the metal oxides alone it was hardly better than predicting no change. Barriers for electrons failed the same check (1.6 eV off, no better than no change), and oxynitrides, the interface's own dipole and the other properties are unchecked.", "properties": {"barrier for holes": {"bar": "missed, with an error in a change of 0.63 eV, where 0.5 was allowed and predicting no change gives 1.03", "least_change_taken_as_resolved": "0.65 eV"}}, "failed": {"barrier for electrons": "an error in a change of 1.63 eV, against a bar of 0.50 and 1.60 for predicting no change"}}, "caveats": ["The learned potential treated Ho as Y. DFT has Ho with its 4f shell in the core, so the edges leave out any 4f levels.", "The hybrid's gaps of these glasses can miss those of real films by about 2 eV either way. Silica's is 9.9 eV against a measured 8.9 (Afanas'ev and Stesmans, 2000), and MgO's barriers on GaN are 2.3 eV for holes and 0.1 for electrons, against a measured 1.2 and 2.8 (Supardan and colleagues, 2019)."], "caution": "Some of these results are doubtful; see the notes after them.", "quench_ps": 14.1, "partly_crystallised": false, "density_g_cm3": 8.67, "optical_permittivity_zz": 4.044, "gap_ev": {"r2scan": 4.254, "hse06": 5.276, "dielectric_dependent_pbe0": 5.997, "dielectric_dependent_pbe0_with_vibrations": 5.821}, "cations": {"Ho": {"anions_around": 6.621, "median_bond_angstrom": 2.289}, "Ta": {"anions_around": 5.714, "median_bond_angstrom": 1.979}}, "largest_force_left_ev_angstrom": 0.045, "structure_from_learned_potential": {"lattice_angstrom": [[11.153, 0.0, 0.0], [0.0, 11.153, 0.0], [0.0, 0.0, 11.153]], "sites_fractional": [["O", 0.5285, 0.139, 0.6071], ["Ho", 0.4575, 0.766, 0.9205], ["Ho", 0.1547, 0.3941, 0.5796], ["Ho", 0.3167, 0.243, 0.2831], ["O", 0.7123, 0.3111, 0.6317], ["O", 0.0231, 0.302, 0.0843], ["O", 0.7855, 0.7601, 0.909], ["Ho", 0.8576, 0.885, 0.4545], ["O", 0.8887, 0.9652, 0.0615], ["Ho", 0.0605, 0.384, 0.2486], ["O", 0.093, 0.5818, 0.2689], ["Ta", 0.0367, 0.115, 0.475], ["Ho", 0.6548, 0.473, 0.7474], ["O", 0.7701, 0.4197, 0.0254], ["O", 0.081, 0.7157, 0.8211], ["O", 0.2958, 0.0725, 0.7826], ["O", 0.6725, 0.4636, 0.414], ["Ho", 0.8438, 0.3513, 0.4853], ["O", 0.6913, 0.2318, 0.3915], ["O", 0.3463, 0.9136, 0.986], ["O", 0.4325, 0.1511, 0.4038], ["Ho", 0.8823, 0.0833, 0.218], ["O", 0.7835, 0.5456, 0.5982], ["Ho", 0.228, 0.5806, 0.8137], ["O", 0.8255, 0.2269, 0.8736], ["Ho", 0.951, 0.6188, 0.6921], ["Ho", 0.9834, 0.8088, 0.9686], ["O", 0.1287, 0.8434, 0.094], ["O", 0.019, 0.5321, 0.5095], ["Ta", 0.6828, 0.2668, 0.9906], ["O", 0.1151, 0.0409, 0.6223], ["O", 0.7013, 0.6211, 0.1509], ["O", 0.7835, 0.9938, 0.7791], ["O", 0.5939, 0.3161, 0.8467], ["Ho", 0.961, 0.3677, 0.9189], ["Ho", 0.72, 0.9424, 0.9695], ["O", 0.0047, 0.2629, 0.5839], ["O", 0.8495, 0.7873, 0.6456], ["O", 0.5014, 0.6592, 0.4147], ["Ho", 0.5428, 0.3162, 0.5048], ["O", 0.553, 0.3323, 0.0877], ["O", 0.005, 0.9916, 0.3589], ["O", 0.6098, 0.1066, 0.96], ["Ho", 0.6763, 0.3684, 0.2429], ["Ho", 0.188, 0.02, 0.0134], ["Ho", 0.353, 0.5236, 0.343], ["Ho", 0.8791, 0.6259, 0.2549], ["O", 0.9702, 0.227, 0.354], ["O", 0.4723, 0.3765, 0.3258], ["Ho", 0.3331, 0.1024, 0.588], ["O", 0.0634, 0.9626, 0.8604], ["O", 0.9743, 0.7477, 0.3772], ["O", 0.3062, 0.6311, 0.9792], ["O", 0.3295, 0.181, 0.9896], ["O", 0.7473, 0.204, 0.1396], ["Ho", 0.568, 0.7526, 0.2417], ["Ho", 0.459, 0.0267, 0.088], ["Ta", 0.11, 0.6672, 0.4419], ["O", 0.7529, 0.9724, 0.3103], ["O", 0.0734, 0.4688, 0.7582], ["O", 0.3362, 0.7379, 0.7553], ["O", 0.2744, 0.4237, 0.1729], ["O", 0.297, 0.2843, 0.6666], ["Ho", 0.9657, 0.0964, 0.7498], ["Ta", 0.7589, 0.6033, 0.9855], ["Ho", 0.4075, 0.463, 0.041], ["O", 0.9225, 0.6323, 0.0592], ["O", 0.2051, 0.1177, 0.4235], ["O", 0.8692, 0.4393, 0.2939], ["O", 0.6036, 0.7141, 0.6403], ["O", 0.1028, 0.2228, 0.8526], ["O", 0.1004, 0.7604, 0.5811], ["O", 0.2107, 0.3666, 0.3932], ["O", 0.7321, 0.713, 0.3871], ["O", 0.3127, 0.4044, 0.8767], ["O", 0.8938, 0.0551, 0.5594], ["Ho", 0.6581, 0.1561, 0.7411], ["Ho", 0.2191, 0.685, 0.1491], ["Ho", 0.6007, 0.0503, 0.41], ["Ta", 0.653, 0.606, 0.499], ["O", 0.5938, 0.5906, 0.9198], ["O", 0.8327, 0.53, 0.8388], ["O", 0.4784, 0.9296, 0.2876], ["O", 0.261, 0.5786, 0.5266], ["O", 0.2839, 0.063, 0.1887], ["O", 0.2435, 0.7458, 0.3484], ["Ho", 0.2873, 0.9439, 0.3474], ["Ho", 0.1834, 0.8799, 0.7225], ["O", 0.6712, 0.9351, 0.5573], ["Ho", 0.4009, 0.7244, 0.5732], ["O", 0.3341, 0.9059, 0.5452], ["Ta", 0.7021, 0.853, 0.6967], ["Ta", 0.2701, 0.2363, 0.8389], ["O", 0.5733, 0.8569, 0.0683], ["O", 0.5807, 0.8806, 0.8154], ["O", 0.4193, 0.6339, 0.184], ["O", 0.5295, 0.4992, 0.597]]}, "structure_after_r2scan": {"lattice_angstrom": [[10.914, -0.296, 0.168], [-0.296, 11.045, 0.231], [0.168, 0.231, 11.179]], "sites_fractional": [["O", 0.5314, 0.1372, 0.6085], ["Ho", 0.4581, 0.7613, 0.9298], ["Ho", 0.157, 0.3948, 0.5826], ["Ho", 0.3237, 0.2442, 0.2838], ["O", 0.7131, 0.3197, 0.6366], ["O", 0.0041, 0.2782, 0.0963], ["O", 0.7813, 0.7609, 0.9264], ["Ho", 0.8581, 0.8851, 0.4379], ["O", 0.8939, 0.9784, 0.0509], ["Ho", 0.0685, 0.385, 0.244], ["O", 0.1089, 0.5853, 0.2678], ["Ta", 0.0375, 0.1165, 0.4675], ["Ho", 0.6479, 0.4761, 0.7492], ["O", 0.7681, 0.4111, 0.0359], ["O", 0.0749, 0.7157, 0.8237], ["O", 0.2952, 0.0709, 0.7839], ["O", 0.6828, 0.4682, 0.4139], ["Ho", 0.8507, 0.3579, 0.4832], ["O", 0.6982, 0.241, 0.3957], ["O", 0.3386, 0.8937, 0.0101], ["O", 0.4384, 0.1443, 0.4015], ["Ho", 0.8921, 0.1023, 0.199], ["O", 0.7801, 0.5588, 0.6011], ["Ho", 0.2188, 0.5832, 0.8233], ["O", 0.8147, 0.2292, 0.8829], ["Ho", 0.9504, 0.6191, 0.691], ["Ho", 0.9788, 0.8093, 0.9674], ["O", 0.1088, 0.8462, 0.1003], ["O", 0.0142, 0.5223, 0.5078], ["Ta", 0.6671, 0.2622, 0.9985], ["O", 0.1177, 0.0376, 0.6187], ["O", 0.6993, 0.6054, 0.1597], ["O", 0.7809, 0.005, 0.7699], ["O", 0.582, 0.3149, 0.8533], ["Ho", 0.9551, 0.3596, 0.9254], ["Ho", 0.7245, 0.949, 0.9622], ["O", 0.0047, 0.2556, 0.5866], ["O", 0.8492, 0.7919, 0.6521], ["O", 0.5, 0.6606, 0.4139], ["Ho", 0.547, 0.3158, 0.5068], ["O", 0.5373, 0.3246, 0.0974], ["O", 0.0076, 0.0033, 0.3445], ["O", 0.6001, 0.0997, 0.9562], ["Ho", 0.6779, 0.3757, 0.2413], ["Ho", 0.1872, 0.0172, 0.0138], ["Ho", 0.3521, 0.5244, 0.3377], ["Ho", 0.8859, 0.6284, 0.2517], ["O", 0.9711, 0.2359, 0.3568], ["O", 0.4761, 0.3833, 0.3308], ["Ho", 0.333, 0.1036, 0.588], ["O", 0.0675, 0.9607, 0.8567], ["O", 0.9815, 0.7476, 0.3772], ["O", 0.2936, 0.6256, 0.9874], ["O", 0.3308, 0.1775, 0.9825], ["O", 0.7215, 0.19, 0.1479], ["Ho", 0.5768, 0.7571, 0.2424], ["Ho", 0.461, 0.0195, 0.0948], ["Ta", 0.1138, 0.6652, 0.4395], ["O", 0.7584, 0.9765, 0.3009], ["O", 0.0668, 0.4669, 0.7585], ["O", 0.3372, 0.7361, 0.7579], ["O", 0.2735, 0.4091, 0.1718], ["O", 0.3047, 0.2866, 0.6605], ["Ho", 0.9737, 0.0944, 0.7419], ["Ta", 0.7556, 0.5967, 0.9914], ["Ho", 0.4066, 0.4629, 0.0359], ["O", 0.9238, 0.6238, 0.0577], ["O", 0.2119, 0.1199, 0.4229], ["O", 0.877, 0.4415, 0.2875], ["O", 0.598, 0.7139, 0.6382], ["O", 0.1019, 0.2229, 0.8538], ["O", 0.1053, 0.7489, 0.5833], ["O", 0.2101, 0.3655, 0.3947], ["O", 0.7367, 0.7172, 0.3773], ["O", 0.3132, 0.4091, 0.8722], ["O", 0.8982, 0.0406, 0.5533], ["Ho", 0.6521, 0.1616, 0.748], ["Ho", 0.2312, 0.7129, 0.1477], ["Ho", 0.6117, 0.0563, 0.4018], ["Ta", 0.6513, 0.606, 0.4976], ["O", 0.5836, 0.5817, 0.93], ["O", 0.8253, 0.53, 0.8421], ["O", 0.485, 0.9319, 0.2833], ["O", 0.262, 0.5765, 0.5206], ["O", 0.2865, 0.0644, 0.1893], ["O", 0.2523, 0.7569, 0.3485], ["Ho", 0.2983, 0.9534, 0.3552], ["Ho", 0.183, 0.8763, 0.7205], ["O", 0.6698, 0.9314, 0.5416], ["Ho", 0.3983, 0.726, 0.572], ["O", 0.3348, 0.9072, 0.5514], ["Ta", 0.6998, 0.8583, 0.6872], ["Ta", 0.2738, 0.2379, 0.8351], ["O", 0.5752, 0.8571, 0.0672], ["O", 0.5827, 0.8753, 0.8158], ["O", 0.4244, 0.6397, 0.1779], ["O", 0.5282, 0.4935, 0.5955]]}, "notes_on_the_results": {"known_limit": "Against 12 measured cases on GaN and SiC, ten of this method's conduction edges were within about 0.8 eV, as often high as low. MgO's was about 3 eV too low, and that of an oxide of Al and Ti 1.5 eV too high. So a change in the barrier for electrons between insulators was no better than predicting none. Where our DFT code holds a lanthanide's 4f shell in the core, it uses pslibrary's PAW files with an added f projector. That projector was set by agreement with VASP, so a repeat in VASP isn't wholly independent. "}, "run_times": ["r²SCAN and HSE06 on the channel's crystal in our DFT code (4 atoms): 11 s on 16 vCPUs (Intel Xeon).", "melt, quench and vibrations of the glass with PET-MAD, 6 runs (97 atoms): 1,754 to 2,064 s each on 4 vCPUs (AMD EPYC).", "r²SCAN relaxation of the glass in our DFT code, 6 runs (97 atoms): 87 to 272 s each on 16 vCPUs (AMD EPYC).", "levels of the glass in our DFT code, once with HSE06 and twice with dielectric-dependent PBE0, 6 runs (97 atoms): 202 to 281 s each on 16 vCPUs (AMD EPYC).", "melt and quench of the insulator on the channel with PET-MAD, 10 runs (285 atoms): 1,147 to 1,678 s each on 16 vCPUs (AMD EPYC).", "r²SCAN relaxation of the stack in our DFT code, 10 runs (375 atoms): 529 to 1,719 s each on 16 vCPUs (AMD EPYC, Intel Xeon)."]}